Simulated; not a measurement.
{"formula": "Sr2Zn3O5", "space_group": "Immm", "property": "Bader charges", "method": {"name": "r²SCAN, with Bader's analysis of the density", "program": "our DFT code", "known_error": "In our tests on over 100 crystals, our DFT code's and VASP's mean charges of an element differed by 0.01 e in the median, and by about 0.3 e at most, in perchlorates, where our DFT code's match a calculation with all the electrons."}, "notes": ["Sites are numbered by element in the order of the structure's list, and are given only where an element's atoms differ by 0.05 e or more.", "A Bader charge is not an oxidation state: in a salt it's usually smaller, and in an alloy it also counts how the atoms share the space.", "Our own script averages the atoms' charges, and gives any maximum of the density on a bond between two like atoms of a non-metal or metalloid to those atoms.", "The remaining notes are on the crystal's structure and ground state.", "The gap of an oxide of Zn, Cd, In or tetravalent Sn in r²SCAN is often half the real one."], "values": {"mean_charges_e": {"Sr": 1.59, "Zn": 1.23, "O": -1.38}, "charges_of_unlike_sites_e": {"Zn1": 1.16, "Zn2": 1.27}, "mean_basin_volumes_Å3": {"Sr": 15.8, "Zn": 10.4, "O": 13.2}}, "structure": {"cell": {"a": 3.361, "b": 4.2, "c": 18.297}, "sites": [["Sr", "4i", 0, 0, 0.3932], ["Zn", "2a", 0, 0, 0], ["Zn", "4i", 0, 0, 0.2146], ["O", "2d", 0.5, 0, 0.5], ["O", "4i", 0, 0, 0.1061], ["O", "4j", 0.5, 0, 0.2777]], "relaxed_in": "r²SCAN", "starting_structure": "a calculated one from the Open Quantum Materials Database"}, "ground_state": {"method": "r²SCAN", "program": "our DFT code", "energy_above_hull_meV_per_atom": 82, "magnetic_order": "none"}, "run_times": {"this_property": ["Our DFT code, r²SCAN single point with Bader charges (10 atoms, 288 k-points): 17 s on 4 vCPUs (AMD EPYC)."]}}